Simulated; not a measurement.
{"property": "XPS core-level shifts at a defect", "host": "4H-SiC", "formula": "SiC", "space_group": "P6_3mc", "defect": "Al on a site of Si next to an interstitial C", "symbol": "Al_Si–C_i(-1)", "charge": -1, "series": ["Core-level shifts of Al in 4H-SiC", "Core-level shifts of the host's atoms around a guest on a site of Si next to an interstitial C in 4H-SiC"], "method": "Every value is calculated by DFT, and not measured, in the plane-wave PAW program VASP 6.6.1. The cell has 160 sites, on a lattice from r²SCAN in our DFT code, with one mean-value k-point, a cutoff of 410 eV and the PAW files Al_GW, C and Si_GW. The start is the lowest state of this charge in an earlier search of many sites, shapes and spins, in r²SCAN and HSE06. Its relaxation is in the meta-GGA r²SCAN, as a closed shell. That state's bonds, charges and core levels are used to choose at most three atoms, within 5.5 Å of the defect. On that structure, r²SCAN, the screened hybrid HSE06 and the GGA PBEsol give each one's binding energy as the difference of two total energies (ΔSCF), without and with a whole core hole. Its electron leaves the cell, the valence electrons relax, and the atoms and the other core electrons are held. The hole has no spin, and there is no spin–orbit coupling. Such an energy holds a constant of the PAW file, so only its shift is given, from a reference in the same supercell. Our own code aligns each cell with the perfect one by its far atoms' core levels, and takes out the potential of a charged defect's images, as Kumagai and Oba's point charges (Phys. Rev. B 89, 195205) in the crystal's calculated static permittivity. Bader charges are from critic2, with the smooth valence density summed in the whole density's basins, so they can differ from all-electron ones. The warm-ups start from neutral atoms' density, which in a charged cell draws a harmless warning from VASP's mixer (BRMIX).", "definitions": "A positive shift is to a higher binding energy. It's that between two peaks of one sample, with one Fermi level, in the limit of few defects. A defect that moves the Fermi level also moves all the peaks together, which isn't counted. A charged defect's own potential is counted, with no screening by free carriers or by a nearby defect of the other sign. The initial-state part is from the Kohn–Sham core level in the ground state, and the screening part is the rest, which is negative where the electrons screen the hole better than at the reference. The final state is the one that an SCF with a closed shell reached, and there are no satellites, widths or intensities. Few atoms lie beside a dilute defect, so a shift doesn't show that its peak could be seen. A small v is a vacancy.", "lab_check": "This method missed its lab check, whose mark was a mean miss of 25%. On 36 shifts of a host's atom with one or two known bonds changed, r²SCAN's mean miss was 0.63 eV, or 56% of the measured shifts' mean size (59% in HSE06 and 52% in PBEsol). Of the 34 that were measured at 0.3 eV or more, it gave 33 the right sign and 1 almost no shift, but it gave the smaller shift of Si–H in silicon the wrong sign. All are lines of O, C, Si, Ge or As, so no metal's line was checked, and none was measured at a lone defect in a bulk crystal. They are of the same bond at a surface, at an interface or in a film, where its strain, screening and charge differ. Our shift was too large in 13 of the 14 where our defect was charged (mostly O–H), and too small in 15 of the 22 where it was neutral. On 6 shifts between two forms of a guest, mostly in heavily doped or implanted samples, r²SCAN's mean miss was 2.55 eV (89%), with every sign right. Most of that miss is from two shifts in SiO₂ between forms of opposite charge, which it made about 2.5 times too large.", "known_error": "In our tests in r²SCAN, a cell about twice as large moved 35 shifts at 16 charged defects by a mean 0.02 eV (1.5% of their mean size) and at most 0.08, and 12 shifts at 6 neutral ones by a mean 0.04 eV (6%) and at most 0.15, at a deep defect in silicon. A cutoff of 600 eV with harder PAW files for the light elements moved 20 shifts by a mean 0.01 eV (0.7%). Like atoms' core levels in the perfect cells differ by up to 0.04 eV, and mostly by under 0.01, so a shift of under 0.1 eV means little. Searching 61 defects again, with three times the random moves, found a lower state at 7 of their 183 stable charges (4%).", "notes": ["In our tests on a few gas molecules, the frozen core of this PAW file for Al put two Al 2p shifts a mean 0.15 eV (12%) off all-electron ΔSCF's in PySCF.", "In our tests on a few gas molecules, the frozen core of this PAW file for Si made Si 2p shifts about 10% larger than all-electron ΔSCF's in PySCF with bonds to F or Cl, and about 20% with bonds to O."], "lines": [{"line": "Al 2p", "atom": "Al2", "which": "the defect's own Al", "neighbours_in_r²SCAN": "5 C at 1.95 to 2.12 Å", "Bader_charge_in_r²SCAN_e": 2.31, "against": "the line of Al_Si(-1) in the same crystal", "shift_eV": {"r²SCAN": 0.65, "HSE06": 0.65, "PBEsol": 0.64}, "agreement_between_methods": "The three methods agree on the sign. They span 0.01 eV, or 2% of their mean size.", "parts_in_r²SCAN_eV": {"initial_state": 0.66, "screening": -0.01}, "alignment_and_images_included_in_r²SCAN_eV": 0.06, "reference_sites_in_r²SCAN": [{"neighbours": "4 C at 1.97 to 1.98 Å", "Bader_charge_e": 2.29}]}, {"line": "C 1s", "atom": "C1", "which": "part of the defect itself, on no site of C's own or sharing one", "neighbours_in_r²SCAN": "1 C at 1.34 Å, 2 Si at 1.78 to 1.87 Å and 1 Al at 2.12 Å", "Bader_charge_in_r²SCAN_e": -1.42, "against": "the mean line of C's sites in the perfect crystal", "shift_eV": {"r²SCAN": -0.55, "HSE06": -0.51, "PBEsol": -0.51}, "agreement_between_methods": "The three methods agree on the sign. They span 0.04 eV, or 8% of their mean size.", "parts_in_r²SCAN_eV": {"initial_state": -0.4, "screening": -0.15}, "alignment_and_images_included_in_r²SCAN_eV": -0.3, "reference_sites_in_r²SCAN": [{"share": 0.5, "neighbours": "4 Si at 1.88 to 1.90 Å", "Bader_charge_e": -2.73, "shift_from_the_mean_eV": -0.03}, {"share": 0.5, "neighbours": "4 Si at 1.89 Å", "Bader_charge_e": -2.73, "shift_from_the_mean_eV": 0.03}]}, {"line": "Si 2p", "atom": "Si5", "which": "the Si whose bonds the defect changes most, or one of several such, which is on or near a site of its own, 1.9 Å from the nearest part of the defect", "neighbours_in_r²SCAN": "5 C at 1.85 to 1.93 Å", "Bader_charge_in_r²SCAN_e": 2.79, "against": "the line of Si on the same kind of site in the perfect crystal", "shift_eV": {"r²SCAN": -0.6, "HSE06": -0.6, "PBEsol": -0.58}, "shift_from_the_mean_line_of_all_its_sites_eV": {"r²SCAN": -0.58, "HSE06": -0.58, "PBEsol": -0.56}, "agreement_between_methods": "The three methods agree on the sign. They span 0.02 eV, or 3% of their mean size.", "parts_in_r²SCAN_eV": {"initial_state": -0.54, "screening": -0.06}, "alignment_and_images_included_in_r²SCAN_eV": -0.29, "reference_sites_in_r²SCAN": [{"share": 0.5, "neighbours": "4 C at 1.88 to 1.89 Å", "Bader_charge_e": 2.74, "shift_from_the_mean_eV": -0.02}, {"is_this_atom's": true, "share": 0.5, "neighbours": "4 C at 1.89 to 1.90 Å", "Bader_charge_e": 2.73, "shift_from_the_mean_eV": 0.02}]}], "structure_in_r²SCAN": {"shape": "One Al lies on a 4-fold site of Si, with 5 C at 1.95 to 2.12 Å. One C lies 0.72 Å from a 4-fold site of C, with 1 C at 1.34 Å, 2 Si at 1.78 to 1.87 Å and 1 Al at 2.12 Å. Those two atoms are 2.12 Å apart. Of the host's other atoms, these have drawn apart: Si–C from 1.88 to 2.83 Å. The site of Si that holds Al is of kind 1 of 2, which has 4 C at 1.88 to 1.89 Å in the perfect crystal. The site of C that holds C and C is of kind 1 of 2, which has 4 Si at 1.88 to 1.90 Å in the perfect crystal.", "largest_force_eV_per_Å": 0.01, "triplet_above_the_closed_shell_at_this_structure_and_k_point_eV": 0.75, "nearest_and_most_shifted_atoms": {"columns": "atom, x, y and z (Å from the defect's middle), Bader charge (e), and initial-state shift (eV; Al 2p, C 1s and Si 2p) from its own site in the perfect crystal, or for one of the defect's own atoms from its reference", "rows": ["C1 -0.616 0.743 -0.435 -1.42 -0.40", "Al2 0.616 -0.743 0.436 +2.31 +0.66", "C3 -1.292 -0.420 -0.436 -1.54 -0.36", "Si4 -0.956 2.232 0.487 +2.74 -0.75", "Si5 -0.982 0.180 -2.182 +2.79 -0.54", "C6 0.488 -2.568 -0.238 -2.75 -0.88", "C7 2.134 0.285 -0.238 -2.74 -0.86", "C8 0.473 -0.659 2.386 -2.79 -0.80", "C9 0.568 3.036 -0.195 -2.74 -0.62", "C10 -1.069 2.012 -2.786 -2.71 -0.58", "Si11 -2.751 -0.872 0.485 +2.74 -0.73", "Si12 0.473 2.883 -2.091 +2.71 -0.32", "C13 -2.569 2.898 -0.206 -2.72 -0.16", "Si14 3.582 -0.651 0.416 +2.74 -0.44", "Si15 2.021 -3.358 0.414 +2.74 -0.43", "C16 0.537 -0.697 -2.780 -2.76 -0.57", "C17 -2.678 -2.595 -0.192 -2.74 -0.61"]}, "references": {"Al_Si(-1)": "One Al lies on a 4-fold site of Si, with 4 C at 1.97 to 1.98 Å. The site of Si that holds Al is of kind 2 of 2, which has 4 C at 1.89 to 1.90 Å in the perfect crystal."}, "primitive_cell_Å": ["3.0779 0.0000 0.0000", "-1.5390 2.6655 0.0000", "0.0000 0.0000 10.0772"], "supercell_matrix": [[0, 4, 0], [2, -1, -1], [-5, -2, 0]], "nearest_image_Å": 12.3}, "run_times": ["r²SCAN relaxation in VASP, with core levels and a triplet's single point, 2 runs (160 to 161 atoms): 237 to 325 s each on 16 vCPUs (AMD EPYC, Intel Xeon).", "r²SCAN relaxation of the perfect cell in VASP, with core levels and Bader charges (160 atoms): 369 s on 16 vCPUs (AMD EPYC).", "r²SCAN single point in VASP, and its Bader charges in critic2, 3 runs (160 to 161 atoms): 228 to 369 s each on 16 vCPUs (AMD EPYC, Intel Xeon).", "r²SCAN single points without a core hole and with each, in VASP, from a semilocal warm-up, 4 runs (160 to 161 atoms): 347 to 1,260 s each on 16 vCPUs (AMD EPYC, Intel Xeon).", "HSE06 single point without a core hole, in VASP, from a semilocal warm-up, 3 runs (160 to 161 atoms): 611 to 800 s each on 16 vCPUs (AMD EPYC).", "HSE06 single point with a core hole, in VASP, from a semilocal warm-up, 8 runs (160 to 161 atoms): 397 to 755 s each on 16 vCPUs (AMD EPYC).", "PBEsol single points without a core hole and with each, in VASP, from a semilocal warm-up, 4 runs (160 to 161 atoms): 165 to 249 s each on 16 vCPUs (AMD EPYC, Intel Xeon).", "PBEsol single point without a core hole, in VASP, from a semilocal warm-up (160 atoms): 72 s on 16 vCPUs (AMD EPYC)."]}